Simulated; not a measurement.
{"formula": "GdVO4", "space_group": "I4_1/amd", "property": "the elastic constants, and the bulk, shear and Young's moduli", "method": {"name": "small strains, starting from the crystal as relaxed in vdW-DF2", "program": "VASP 6.6.1", "run_in": "vdW-DF2", "as_run": ["VASP strained the relaxed crystal, in vdW-DF2."], "in_general": "The cell is strained slightly along each independent direction, its atoms are relaxed, and the elastic constants are read from the stresses, in the ground state's own method and magnetic order. The moduli are Hill's means for a dense polycrystal at 0 K. They say how a perfect crystal gives at first, and nothing of when it yields or breaks. Our DFT code, VASP or ABINIT gives the forces and stresses, and our own scripts fit the constants to them. Outside our DFT code they also relax the atoms, and they correct VASP's stress for its cutoff."}, "notes": ["VASP strained the relaxed crystal, in vdW-DF2."], "caution": "Some of these results are doubtful; see the notes after them.", "structure": {"origin_choice": 2, "cell": {"a": 7.354, "c": 6.508}, "sites": [["Gd", "4a", 0, 0.75, 0.125], ["V", "4b", 0, 0.25, 0.375], ["O", "16h", 0, 0.0673, 0.2044]], "relaxed_in": "vdW-DF2", "starting_structure": "a measured one from the Crystallography Open Database"}, "values": {"bulk_modulus_in_GPa": 117, "shear_modulus_in_GPa": 45, "Young's_modulus_in_GPa": 119}, "notes_on_the_results": {"notes": ["Elastic constants in GPa (atoms relaxed under strains of about 1%, x along a and y in the plane of a and b): C₁₁ = 213, C₁₂ = 39.3, C₁₃ = 75.4, C₃₃ = 264, C₄₄ = 41.9, C₆₆ = 15.0.", "A polycrystal, by Hill's mean: bulk modulus 117 GPa, shear modulus 44.5 GPa, Young's modulus 119 GPa, Poisson's ratio 0.33. The crystal is so anisotropic that the mean is only a rough guide, since Reuss's and Voigt's bounds put the shear modulus between 36.0 and 53.1 GPa."]}, "run_times": {"this_calculation": ["The learned potential PET-OMat, finite-difference Hessian to precondition DFT's relaxation, 5 runs (12 atoms): 9 to 14 s each on 4 vCPUs (Intel Xeon), summing to 55 s.", "VASP, vdW-DF2 relaxation in a fixed cell for the elastic constants, 5 runs (12 atoms, 5×5×5 k-mesh, spin-polarised): from 4.6 min (2 steps) to 12 min (4 steps) on 16 vCPUs (AMD EPYC), summing to 45 min.", "Together these used 12 vCPU-hours."]}}